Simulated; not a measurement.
{"formula": "Li3AmBr6", "space_group": "C2", "property": "magnetic ground state among collinear orders", "method": {"name": "r²SCAN+rVV10", "program": "dft", "known_error": "On compounds of Ce, Yb and the actinides in our tests, it told rightly whether a magnet has a net moment or is an antiferromagnet in 29 of 41, and gave moments to 30 of 43 that have no magnetic order."}, "notes": ["The moments are spins alone, and a site's is that within a sphere whose radius is about 0.4 of its atom's shortest bond.", "The values with spin–orbit coupling rest on a further run, with no atom moved and the spins started along c. All the others leave it out.", "Nearly all the compounds of Am from which the hull is built are copies of like elements' compounds, so a missing competing phase is likelier than usual.", "A partly filled 5f shell has several states in r²SCAN, and a calculation can end in one that is up to 0.1 eV per atom above the lowest, with another gap and another ranking of the magnetic orders. In our tests against measurement, r²SCAN bound trivalent americium too weakly, by about 0.8 eV for each Am atom, and tetravalent by 0.4. So it can make americium divalent where it really isn't.", "The moments on americium are the spins alone, without the orbital moment. In trivalent americium, the usual kind, the orbital moment cancels the spin, so americium may really have no moment.", "r²SCAN puts the filled 5f levels of americium too high and the empty ones too low, so the real gap may be much wider than r²SCAN's, as it was by 1.5 to 2 eV in our tests of three dioxides.", "With spin–orbit coupling a gap in r²SCAN+rVV10 is usually too narrow, so it needn't be nearer the real one than the gap without."], "caution": "Some of these results are doubtful; see the notes after them.", "structure": {"cell": {"a": 6.919, "b": 12.053, "c": 6.721, "beta": 110.51}, "sites": [["Li", "2a", 0, 0, 0], ["Li", "2a", 0, 0.3394, 0], ["Li", "2b", 0, 0.5037, 0.5], ["Am", "2a", 0, 0.6696, 0], ["Br", "4c", 0.2451, 0.4953, 0.2537], ["Br", "4c", 0.2386, 0.1607, 0.2475], ["Br", "4c", 0.2411, 0.3436, 0.7602]], "relaxed_in": "r²SCAN+rVV10", "starting_structure": "a guess, made by putting other elements into another crystal's structure, with its cell estimated from like compounds, by learned potentials and a fit to DFT's volumes"}, "values": {"magnetic_order": "ferromagnetic", "kind_of_order_is_decided_in_this_method": false, "net_moment_μB_per_formula_unit": 6.0, "magnetisation_T": 0.27, "site_moments_μB": {"Am": 5.85}, "with_spin_orbit": {"sizes_of_spin_moments_μB": {"Am": 5.65}, "net_spin_moment_μB_per_formula_unit": 5.84}, "without_it_on_the_same_k_points": {"sizes_of_spin_moments_μB": {"Am": 5.85}, "net_spin_moment_μB_per_formula_unit": 6.0}, "list_of_orders": [{"order": "parallel spins", "energy_meV_per_magnetic_atom": 0}, {"order": "spins opposed in all of the Am–Am pairs at 6.72 Å, all at 6.92 Å and half at 6.95 Å", "energy_meV_per_magnetic_atom": 0.3}, {"order": "spins opposed in none of the Am–Am pairs at 6.72 Å, none at 6.92 Å and all at 6.95 Å", "energy_meV_per_magnetic_atom": 0.4}, {"order": "spins opposed in none of the Am–Am pairs at 6.72 Å, all at 6.92 Å and half at 6.95 Å", "energy_meV_per_magnetic_atom": 0.6}]}, "ground_state": {"method": "r²SCAN+rVV10", "program": "dft", "energy_above_hull_meV_per_atom": 27}, "notes_on_the_results": {"notes": ["By their coarse meshes of k-points, the list's energies can be several meV off.", "The lowest orders that were compared lie within 1 meV per magnetic atom of each other, so in this method the crystal would order only below about 10 K, if at all, unless other pairs of spins couple more strongly.", "The magnetic order is undecided, since the lowest states are too close to rank with confidence. One of them has opposed spins and no net moment, and the values are for another.", "This is the lowest state found from six collinear starts. The list's distances and energies, per Am, are from rougher runs with fewer k-points, on the structure relaxed from parallel spins. With the full k-points, and relaxed only where that promised a gain, the best other state lies 0.3 meV per Am higher. The gap depends on the order: in r²SCAN+rVV10 and on the same k-points, another state, with opposed spins and no net moment, has a gap that is 0.08 eV wider. In the rougher runs, an opposed order at +0.6 meV per Am has a gap in r²SCAN+rVV10 that is 0.14 eV wider than parallel spins'. The list leaves out further states, from +0.8 up."]}}